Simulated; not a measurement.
{"formula": "BaMg2In4Ga", "space_group": "R-3m", "property": "relaxed structure and formation energy", "method": {"name": "r²SCAN", "program": "dft", "known_error": "On alloys and other crystals with few anions or none in our tests, it missed measured formation enthalpies by 0.05 eV per atom and volumes by 1.5% on average. Its competing phases and elements may have used any of our builds. Put on one zero, their energies agreed within 0.13 meV per atom in nine of ten, but about one magnetic run in fifty ended in another state."}, "notes": ["A learned potential took the relaxation's first steps, and DFT finished it. No distortion of lower symmetry was looked for, except any that an order of spins or orbitals brings, so the crystal may be unstable against one.", "The hull is built from a list of measured and predicted phases of these elements, in the same method. Most of those were relaxed by a learned potential and then loosely by DFT, which in a few left the potential's cell as it was.", "The states at the Fermi level are averaged over about 0.1 eV.", "A label such as In1 counts that element's sites, in the structure's order.", "Our list of phases has no other structure of this formula, so none was compared."], "values": {"formation_energy_eV_per_atom": -0.235, "energy_above_hull_meV_per_atom": 144, "cohesive_energy_eV_per_atom": 2.47, "band_gap_eV": 0.0, "states_at_fermi_level_per_eV_per_atom": 0.44, "unenhanced_sommerfeld_coefficient_mJ_per_K2_per_mol_of_atoms": 1.03, "density_g_per_cm3": 5.4, "volume_Å3_per_atom": 27.48, "magnetic_order": "none", "dimensions_of_bonding": 3, "is_polar": false, "nearest_neighbours_Å": {"In–Ga": 2.78, "Mg–In": 3.04, "Ba–In": 3.62}, "neighbours": {"Ba": "8 In (6 at 3.62 and 2 at 3.82 Å) and 6 Mg at 4.11 Å", "Mg": "7 In (3 at 3.04 and 4 at 3.09 Å), 3 Ga at 3.56 Å and 3 Ba at 4.11 Å", "In1": "4 Mg at 3.09 Å, 3 Ga at 3.13 Å, 6 In (3 at 3.40 and 3 at 3.64 Å) and 1 Ba at 3.82 Å", "In2": "1 Ga at 2.78 Å, 3 Mg at 3.04 Å, 3 In at 3.40 Å and 3 Ba at 3.62 Å", "Ga": "8 In (2 at 2.78 and 6 at 3.13 Å, the nearest two 180° apart)"}, "lowest_mixture_of_other_formulas": [{"formula": "BaIn4", "space_group": "I4/mmm", "share_of_atoms": 0.446, "formation_energy_eV_per_atom": -0.513, "structure_is_from": "the Materials Project"}, {"formula": "MgGa", "space_group": "Cmcm", "share_of_atoms": 0.214, "formation_energy_eV_per_atom": -0.173, "structure_is_by_analogy": true}, {"formula": "BaMgIn3", "space_group": "I-4m2", "share_of_atoms": 0.179, "formation_energy_eV_per_atom": -0.5, "structure_is_from": "the Materials Project"}, {"formula": "Mg6In2Ga", "space_group": "P-62m", "share_of_atoms": 0.161, "formation_energy_eV_per_atom": -0.145, "structure_is_from": "Alexandria"}], "energy_above_that_mixture_meV_per_atom": 144}, "structure": {"cell": {"a": 5.091, "c": 29.379}, "sites": [["Ba", "3a", 0, 0, 0], ["Mg", "6c", 0, 0, 0.2353], ["In", "6c", 0, 0, 0.1301], ["In", "6c", 0, 0, 0.4053], ["Ga", "3b", 0, 0, 0.5]], "relaxed_in": "r²SCAN", "before_relaxation": {"source": "a calculated one from the Alexandria database", "space_group": "R-3m", "cell": {"a": 5.162, "c": 29.135}, "sites": [["Ba", "3a", 0, 0, 0], ["Mg", "6c", 0, 0, 0.2379], ["In", "6c", 0, 0, 0.13], ["In", "6c", 0, 0, 0.4038], ["Ga", "3b", 0, 0, 0.5]]}}, "notes_on_the_results": {"notes": ["The formation energy is relative to bcc Ba, hcp Mg, tetragonal In and α-Ga.", "No moments survive from a start with parallel spins."]}, "run_times": {"relaxation_and_ground_state": ["The learned potential PET-MAD, first guess at the structure, which DFT may not use (8 atoms): 12 s on 4 vCPUs (AMD EPYC).", "r²SCAN single point, 4 runs (8 atoms): from 6 s (400 k-points) to 11 s (49 k-points, spin-polarised) on 4 vCPUs, summing to 34 s.", "r²SCAN relaxation (8 atoms, 242 k-points, 5 steps): 13 s on 16 vCPUs (Intel Xeon).", "r²SCAN single point with band energies (8 atoms, 256 k-points, bands at 150 k-points): 11 s on 16 vCPUs (Intel Xeon).", "Together these used 9.5 vCPU-minutes."]}}